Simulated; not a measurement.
{"formula": "SrV2O6", "space_group": "C2/m", "property": "point defect", "of": {"defect": "Si on V's site"}, "method": {"name": "HSE06 supercell at one k-point, with the atoms held where r²SCAN left them after a search in PBEsol, and corrected for its size", "program": "VASP 6.6.1, with our DFT code for the band gap and the permittivities, and pydefect 0.10.1 for the correction"}, "notes": ["Charges from +3 to −1 were calculated, in a supercell of 72 atoms whose images lie 9.8 Å apart. There, at one mean-value k-point, away from Γ, VASP relaxed 14 defect structures with PBEsol, and then, with r²SCAN, the best at each charge that the defect held. A relaxation stops, often at its first step in the second functional, once it is predicted to gain under 4 meV more in the first or 8 meV in the second, and that gain is counted. One that runs out of steps may have up to 50 meV left. The size correction (after Kumagai and Oba) uses a static permittivity of 9 to 32 by axis.", "This Si has no valence electron left to give once the defect's charge is −1, so at +1 the further holes are on the host's atoms. Only the nearest neighbours are listed, so longer bonds may be left out.", "The remaining notes are on the crystal's structure and ground state.", "In our tests on thirteen oxides of pentavalent V, the gap in r²SCAN was from 13% narrower than the measured one to 30% wider, and more often wider."], "caution": "Some of these results are doubtful; see the notes after them.", "values": {"host_band_gap_eV": 4.0, "stable_charges": [2, 1, -1], "transition_levels": [{"charges": "+2/+1", "above_valence_band_eV": 0.68, "below_conduction_band_eV": 3.32}, {"charges": "+1/-1", "above_valence_band_eV": 1.8, "below_conduction_band_eV": 2.19}]}, "structure": {"cell": {"a": 9.298, "b": 3.635, "c": 7.397, "beta": 109.35}, "sites": [["Sr", "2a", 0, 0, 0], ["V", "4i", 0.1858, 0, 0.6307], ["O", "4i", 0.0244, 0, 0.6794], ["O", "4i", 0.3019, 0, 0.4355], ["O", "4i", 0.3184, 0, 0.8488]], "relaxed_in": "r²SCAN", "starting_structure": "a calculated one from the Alexandria database"}, "ground_state": {"method": "r²SCAN", "program": "our DFT code", "energy_above_hull_meV_per_atom": 33, "magnetic_order": "none"}, "notes_on_the_results": {"notes": ["The perfect crystal gains by a distortion that a defect or a carrier set off in another calculation, so it is probably unstable at 0 K, and these numbers are for the undistorted form.", "VASP then ran HSE06 on four of the defect's structures and on the perfect cell, with the atoms held. Those are the states that were stable in r²SCAN or might become so, and the hybrid hasn't tested any other charge. The valence-band top is the perfect cell's highest level, moved by r²SCAN's step from its k-point to the true top, and the gap of 4.0 eV is HSE06's by our DFT code.", "As the Fermi level rises through the gap, the defect's charge goes from +2 to +1, then −1. (+2/+1) lies 0.68 eV above the valence-band top and 3.32 eV below the conduction-band bottom. (+1/−1) lies 1.80 eV above the valence-band top and 2.19 eV below the conduction-band bottom. It takes more than one electron at once (negative U), and there the charge 0 lies 0.46 eV higher.", "Counting from the valence-band top, the study from r²SCAN's energies, in the same gap, has (+2/+1) at 0.67 eV; (+1/−1) at 1.66 eV.", "At a charge of −1, it has 5 O at 1.64 to 1.85 Å, where V had 4 O at 1.66 to 1.90 Å. At a charge of +1, it has 6 O at 1.73 to 1.80 Å, where V had 4 O at 1.66 to 1.90 Å, and lies 0.4 Å off the site, and one O atom has moved 1.0 Å off its site, and two O have formed a bond of 1.52 Å. At a charge of +2, with one unpaired electron and 91% of the atoms' spin on two O, it has 6 O at 1.68 to 1.93 Å, where V had 4 O at 1.66 to 1.90 Å, and lies 0.6 Å off the site, and one O atom has moved 1.0 Å off its site, and two O have formed a bond of 1.38 Å.", "At a charge of +2, HSE06 leaves a force of 1.6 eV/Å, net of any in the perfect cell, on an atom, so that state might gain up to some tenths of an eV by relaxing.", "In the study in r²SCAN, the last hole at a charge of +2 is bound hardly more deeply, if at all, than one that traps itself in the perfect crystal, which gains 0.70 eV with its self-interaction avoided. So it may belong or pass to the host, and that charge may not be stable. In such a compound of V, HSE06's gap may be too wide as well as too narrow, and the levels' depths err with it.", "The remaining notes are on the crystal's structure and ground state.", "The crystal lies 33 meV per atom above another structure of this formula, a measured one (COD 1540209) in space group Pnma."], "on_the_method": {"known_error": "Only two deep acceptors' levels were checked, which were 0.06 and 0.13 eV deeper than measured."}}, "run_times": {"this_property": ["Our DFT code, r²SCAN single point (9 atoms, 100 k-points): 10 s on 4 vCPUs (Intel Xeon).", "Our DFT code, HSE06 single point with band energies (9 atoms, 100 k-points, bands at 2 k-points): 44 s on 16 vCPUs (AMD EPYC).", "Our DFT code, r²SCAN single point with band energies (9 atoms, 192 k-points, bands at 4 k-points): 12 s on 4 vCPUs (Intel Xeon).", "Our DFT code, r²SCAN DFPT Γ-point phonons, permittivity and Born charges with their ground state (9 atoms, 120 k-points, further k-points of its own for the field's response): 17 s on 16 vCPUs (AMD EPYC).", "pydefect, finite-size charge corrections, 18 runs: 2 to 3 s each on 4 vCPUs (Intel Xeon), summing to 37 s.", "Its runs, timed or not, include those on the perfect crystal, and the semilocal search for the defect's structures."]}}